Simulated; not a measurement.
{"formula": "Rb2W2O7", "space_group": "P2_1/c", "property": "spin–orbit splittings at the band edges", "method": {"name": "r²SCAN with spin–orbit coupling", "program": "dft", "known_error": "In our tests on 11 semiconductors with no atom heavier than tellurium, r²SCAN's split-off energies were typically 5% under the measured ones (in Carrier and Wei, arXiv:cond-mat/0403409), while its gaps are usually too narrow, and its spin splittings have had only one test against measurement (Sakano et al., arXiv:1205.3005)."}, "notes": ["The bands, and so the gap, were made self-consistent with spin–orbit coupling, with no atom moved.", "The crystal has an inversion, which with time reversal keeps every level twofold, so no band's spins are split.", "Coordinates of k are in the reciprocal axes of the conventional cell.", "The remaining notes are on the crystal's structure and ground state.", "The gap in r²SCAN is typically 20 to 30% too narrow, by our tests."], "caution": "The crystal's structure or ground state is in some doubt; see the notes after the results.", "structure": {"cell": {"a": 3.955, "b": 14.24, "c": 6.049, "beta": 90.43}, "sites": [["Rb", "4e", 0.4874, 0.172, 0.1717], ["W", "4e", 0.0575, 0.5622, 0.7837], ["O", "2a", 0, 0, 0], ["O", "4e", 0.006, 0.5779, 0.0871], ["O", "4e", 0.0054, 0.6794, 0.6948], ["O", "4e", 0.491, 0.0532, 0.7236]], "relaxed_in": "r²SCAN", "starting_structure": "a calculated one from the Materials Project"}, "values": {"r²SCAN_gap_without_the_coupling_eV": 2.97, "r²SCAN_gap_with_the_coupling_eV": 2.94, "valence_top_at": "near k = (0.5, 0.46, −0.5)", "conduction_bottom_at": "zone-boundary point k = (0, 0.5, 0.5)", "valence_spin_splitting_meV": 0, "valence_spin_splitting_coefficient_α_eV_Å": 0, "conduction_spin_splitting_meV": 0, "conduction_spin_splitting_coefficient_α_eV_Å": 0}, "ground_state": {"method": "r²SCAN", "program": "dft", "energy_above_hull_meV_per_atom": 0, "magnetic_order": "none"}, "notes_on_the_results": {"notes": ["Without the coupling, neither edge is a threefold level that lies clear of the other bands, so no split-off energy is given.", "The remaining notes are on the crystal's structure and ground state.", "Learned potentials relaxed some other structures of this formula and put them higher, and DFT didn't calculate them, so one may still be lower."]}, "run_times": {"this_property": ["r²SCAN+SOC single point with band energies (22 atoms, 24 k-points, with a search for the band edges over many further k-points): 32 s on 16 vCPUs (AMD EPYC)."]}}